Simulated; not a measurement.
{"formula": "Sc5Sn3", "space_group": "P6_3/mcm", "property": "relaxed structure and ground state", "method": {"name": "vdW-DF3-opt2", "program": "VASP 6.6.1", "in_general": "The crystal is relaxed with density functional theory in VASP, a plane-wave PAW code, using vdW-DF3-opt2, a nonlocal van der Waals functional, with spin. DFT starts from a learned potential's guess (PET-MAD or PET-OMat) where that lies near the starting structure, and from the starting structure too where the guess goes far. A few collinear magnetic orders are tried wherever a moment survives, and the relaxation keeps the starting symmetry unless such an order lowers it. All this is at 0 K, for perfectly ordered crystals, without zero-point energy, spin–orbit coupling or a Hubbard U. VASP gives the energies, forces and stresses, and our own optimiser moves the atoms and the cell, with the stress corrected for the finite cutoff."}, "values": {"volume_Å3_per_atom": 22.93, "density_g_per_cm3": 5.26, "formation_energy_eV_per_atom": -0.723, "band_gap_eV": 0.0, "magnetic_order": "none"}, "structure": {"cell": {"a": 8.379, "c": 6.035}, "sites": [["Sc", "4d", "1/3", "2/3", 0], ["Sc", "6g", 0.2358, 0, 0.25], ["Sn", "6g", 0.6054, 0, 0.25]], "relaxed_in": "vdW-DF3-opt2", "starting_structure": "a measured one from the Crystallography Open Database", "before_relaxation": {"space_group": "P6_3/mcm", "cell": {"a": 8.35, "c": 6.055}, "sites": [["Sc", "4d", "1/3", "2/3", 0], ["Sc", "6g", 0.2376, 0, 0.25], ["Sn", "6g", 0.6049, 0, 0.25]]}}, "measured": ["Measured at an unlisted temperature: a = 8.350 Å and c = 6.055 Å (Derkach et al., Zeitschrift für Kristallographie - New Crystal Structures 212, 290, 1997; COD 8104090). The relaxed volume is 0.4% larger. In the measured cell, the relaxed fractional coordinates put every atom within 0.02 Å of its measured place."], "notes_on_the_results": {"notes": ["Relaxed Sc₅Sn₃: space group P6_3/mcm, 16 atoms in the primitive cell, 22.93 Å³ per atom, 5.26 g/cm³", "Neighbours: Sc1 has 6 Sn at 2.98 Å and 8 Sc (2 at 3.02 and 6 at 3.61 Å). Sc2 has 5 Sn (2 at 2.88, 1 at 3.10 and 2 at 3.30 Å) and 10 Sc (2 at 3.42 and 8 at 3.61 Å). Sn has 9 Sc at 2.88 to 3.30 Å and 2 Sn at 3.50 Å.", "Formation energy: −0.723 eV per atom, from hcp Sc (space group P6_3/mmc) and white Sn (space group I4_1/amd; vdW-DF3-opt2 puts this form 13 meV per atom lower than grey Sn).", "Magnetism: no moments. No lower state came from starting with parallel spins.", "Band gap (vdW-DF3-opt2): none, so it is a metal. The density of states at the Fermi level, averaged over about 0.1 eV, is 0.66 per eV per atom."]}, "run_times": {"this_calculation": ["VASP, vdW-DF3-opt2 single point, 4 runs (16 atoms): from 98 s (96 k-points, light settings) to 3.7 min (175 k-points) on 32 vCPUs, summing to 11 min.", "The learned potential PET-OMat, finite-difference Hessian to precondition DFT's relaxation (16 atoms): 9 s on 4 vCPUs (AMD EPYC).", "VASP, vdW-DF3-opt2 relaxation (16 atoms, 80 k-points, 4 steps): 7.4 min on 32 vCPUs (Intel Xeon).", "VASP, vdW-DF3-opt2 single point with band energies (16 atoms, 175 k-points, bands at 64 k-points): 12 min on 32 vCPUs (AMD EPYC).", "Together these used 16 vCPU-hours."]}}